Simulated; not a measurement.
{"formula": "C30H37NO6", "space_group": "P1", "property": "band gap", "method": {"name": "HSE06, without phonons or spin–orbit coupling, but for the values that name the coupling", "program": "dft", "known_error": ""}, "notes": ["Coordinates of k are in the reciprocal axes of the conventional cell."], "structure": {"cell": {"a": 8.192, "b": 8.656, "c": 10.362, "alpha": 78.39, "beta": 67.97, "gamma": 61.96}, "sites": [["C", "1a", 0, 0, 0], ["C", "1a", -0.0015, 0.4451, 0.8515], ["C", "1a", 0.0637, 0.7477, 0.2129], ["C", "1a", 0.0633, 0.3386, 0.5019], ["C", "1a", 0.0681, 0.4235, 0.6153], ["C", "1a", 0.1084, 0.5597, 0.8192], ["C", "1a", 0.125, 0.6442, 0.6689], ["C", "1a", 0.1336, 0.0531, 0.3479], ["C", "1a", 0.1724, 0.8462, 0.9756], ["C", "1a", 0.2061, 0.7205, 0.0821], ["C", "1a", 0.2102, 0.5035, 0.5641], ["C", "1a", 0.2535, 0.157, 0.2875], ["C", "1a", 0.2669, 0.2343, 0.4013], ["C", "1a", 0.2969, 0.1926, 0.7592], ["C", "1a", 0.3081, 0.4471, 0.8388], ["C", "1a", 0.3559, 0.4653, 0.4413], ["C", "1a", 0.3827, 0.3438, 0.3408], ["C", "1a", 0.4174, 0.0319, 0.6698], ["C", "1a", 0.4239, 0.2809, 0.7543], ["C", "1a", 0.4655, 0.0054, 0.0767], ["C", "1a", 0.5, 0.5379, 0.3983], ["C", "1a", 0.6778, 0.1939, 0.1583], ["C", "1a", 0.7202, 0.6178, 0.2123], ["C", "1a", 0.7993, 0.5431, 0.8323], ["C", "1a", 0.8605, 0.029, 0.1327], ["C", "1a", 0.8638, 0.5863, 0.6769], ["C", "1a", 0.8915, 0.901, 0.2384], ["C", "1a", 0.9196, 0.738, 0.655], ["C", "1a", 0.9302, 0.1631, 0.4436], ["C", "1a", 0.9447, 0.2325, 0.5607], ["H", "1a", 0.0142, 0.1228, 0.6254], ["H", "1a", 0.0261, 0.6701, 0.8895], ["H", "1a", 0.0874, 0.651, 0.2967], ["H", "1a", 0.1252, 0.0037, 0.2629], ["H", "1a", 0.1869, 0.2647, 0.2183], ["H", "1a", 0.2111, 0.9397, 0.4069], ["H", "1a", 0.2799, 0.8234, 0.8724], ["H", "1a", 0.2529, 0.1435, 0.8667], ["H", "1a", 0.2838, 0.4123, 0.95], ["H", "1a", 0.3424, 0.6018, 0.063], ["H", "1a", 0.347, 0.6989, 0.6014], ["H", "1a", 0.326, 0.9813, 0.6556], ["H", "1a", 0.3485, 0.1228, 0.4581], ["H", "1a", 0.3512, 0.4178, 0.2474], ["H", "1a", 0.3934, 0.5223, 0.8117], ["H", "1a", 0.3852, 0.1233, 0.0228], ["H", "1a", 0.4123, 0.9076, 0.0855], ["H", "1a", 0.4952, 0.3101, 0.6464], ["H", "1a", 0.5096, 0.0575, 0.5683], ["H", "1a", 0.5159, 0.9293, 0.722], ["H", "1a", 0.5422, 0.187, 0.7947], ["H", "1a", 0.6207, 0.9535, 0.0152], ["H", "1a", 0.659, 0.7484, 0.2505], ["H", "1a", 0.702, 0.661, 0.8937], ["H", "1a", 0.7289, 0.4556, 0.8594], ["H", "1a", 0.7647, 0.6207, 0.0995], ["H", "1a", 0.7601, 0.6082, 0.6254], ["H", "1a", 0.7804, 0.9229, 0.34], ["H", "1a", 0.7992, 0.3151, 0.6284], ["H", "1a", 0.8438, 0.5295, 0.2484], ["H", "1a", 0.8207, 0.8401, 0.7317], ["H", "1a", 0.8498, 0.2723, 0.3835], ["H", "1a", 0.8463, 0.0861, 0.486], ["H", "1a", 0.9302, 0.7997, 0.551], ["H", "1a", 0.9724, 0.0983, 0.9173], ["H", "1a", 0.9957, 0.3787, 0.9538], ["H", "1a", 0.9846, 0.4498, 0.4411], ["O", "1a", 0.2055, 0.763, 0.6434], ["O", "1a", 0.4482, 0.0469, 0.2076], ["O", "1a", 0.5548, 0.5758, 0.4774], ["O", "1a", 0.5732, 0.5539, 0.2603], ["O", "1a", 0.5879, 0.2212, 0.296], ["O", "1a", 0.6187, 0.2919, 0.0677], ["N", "1a", 0.102, 0.3126, 0.7438]], "relaxed_in": "r²SCAN+rVV10", "starting_structure": "a measured one from the Crystallography Open Database"}, "values": {"band_gap_eV": 3.92, "gap_type": "direct", "valence_top_at": "zone-boundary point k = (0.5, 0, 0)", "conduction_bottom_at": "zone-boundary point k = (0.5, 0, 0)", "least_direct_gap_eV": 3.92, "band_gap_with_spin_orbit_eV": 3.92}, "ground_state": {"method": "r²SCAN+rVV10", "program": "dft", "energy_above_hull_meV_per_atom": 168, "band_gap_eV": 2.91, "magnetic_order": "none"}, "notes_on_the_results": {"notes": ["The valence bands are as high at the zone-boundary point k = (0.5, 0.5, 0), to within 0.01 eV.", "Spin–orbit coupling doesn't change the gap in r²SCAN on this structure, and so is taken not to change HSE06's.", "The remaining notes are on the crystal's structure and ground state.", "Its volume ends 5% smaller than in the measured structure from which it began. The calculation leaves out thermal and zero-point expansion."]}, "run_times": {"this_property": ["HSE06 single point with band energies (74 atoms, 18 k-points, bands at 6 k-points): 54 s on 32 vCPUs (Intel Xeon).", "r²SCAN single point, 2 runs (74 atoms): 10 s (18 k-points) and 53 s (75 k-points) on 16 vCPUs.", "r²SCAN single point with band energies, 3 runs (74 atoms, 18 k-points): from 20 s (bands at 15 k-points) to 93 s (bands at 45 k-points) on 16 vCPUs, summing to 2.8 min.", "r²SCAN+SOC single point with band energies (74 atoms, 18 k-points, with a search for the band edges over many further k-points): 4.2 min on 16 vCPUs (Intel Xeon).", "Together these used 2.6 vCPU-hours.", "Of these, the runs added for a study of the band edges with spin–orbit coupling (methods run: r²SCAN, r²SCAN+SOC) used 2.2 vCPU-hours.", "A calculation may also rest on runs that weren't added for it."]}}